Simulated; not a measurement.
{"property": "formation energy and charge levels of a defect in a 2D semiconductor or insulator", "host": "monolayer HfS₂ (1T)", "formula": "HfS2", "defect": "an adatom of S", "symbol": "S_ad", "series": ["Adatoms on monolayer HfS₂, with what is put in changing", "Monolayers with S as an adatom, with the host changing"], "method": "Plane-wave PAW DFT in our DFT code, on a free-standing monolayer that repeats only in its plane, with no symmetry and no vibrations. r²SCAN+rVV10 made 99 rough relaxations in a cell of 36 sites at one k-point, from different sites, remade bonds, random moves and net spins, and from the lowest neutral shapes among 120 relaxations in the learned potential PET-MAD and in another. r²SCAN+rVV10 relaxed the lowest few at each charge in the main cell of 108 sites at Γ, and HSE06, which has no dispersion here, relaxed the lowest few of those, and each charge's shape at the next. r²SCAN+rVV10 also tried HSE06's lowest. rev-vdW-DF2 relaxed only r²SCAN+rVV10's lowest, or failing that HSE06's. Each of these three functionals has its own lattice, which is held. Forces were brought under 0.025 eV/Å. The charges from −2 to +2 were tried. The screened hybrid is a single point on HSE06's structure. It is r²SCAN with a share of exact exchange that follows the sheet's calculated screening, from 10% at short range to 100% at long range. Spin–orbit coupling is only in the values that name it, which are single points with any moment along the normal. Each listed charge's lowest state in the main cell was tested by our DFT code's search for lower electronic states. A charged cell is corrected to a lone defect by our own form of the dielectric-slab correction (after Komsa and others, Phys. Rev. X 4, 031044), with r²SCAN+rVV10's static polarisabilities and the far atoms' potentials.", "lab_check_and_known_error": "This kind missed its lab check for levels, sites and ionisation energies, and passed it for the type of doping. The levels were measured by tunnelling in Mo and W dichalcogenides on substrates, while these sheets are free, and are themselves uncertain by 0.1 to 0.35 eV. With spin–orbit shifts added, HSE06's one-electron levels missed 21 measured depths by 0.30 eV on average (14% of the gap, against a mark of 10%), mostly by being shallower, and ordered 87% of clearly different pairs rightly. Its charge transition levels missed 12 by 0.29 eV (15%), the screened hybrid's by 0.27 (14%), and both ordered only 55% rightly. HSE06 had the measured type of doping in 24 of 26 cases, and the site, shape or spin in 10 of 14, some of them measured on thicker crystals, and two hosts' ionisation energies missed by 3% on average. Before doubtful measurements were set aside those were 25 of 29, 10 of 15 and, for three hosts, 6%. No formation energy was checked against a measurement. In r²SCAN+rVV10, and mostly in Mo and W dichalcogenides, a cell about twice as large moved formation energies and levels by 0.02 eV on average (under 1% of the mean energy or gap), though a shallow carrier's can move by 0.2. In that functional VASP repeated 49 formation energies to 0.02 eV on average (0.7% of their mean size), and 99 levels to under 0.01 eV (0.3% of the gap). In 59 cases from across this kind, a search with three times the starts found an HSE06 state that was over 0.1 eV lower (4% of a typical gap) at 10 of 195 charges, by up to 0.85 eV, though at none in a Mo or W dichalcogenide.", "definitions": "A defect counts as named while its guests stay near their sites and no other atom leaves its own by most of a bond. Other defects of the same atoms, such as swaps, weren't searched in full. Charge transition levels are thermodynamic, between the lowest shapes and spins found at each charge, and include the weakly screened energy of charging a sheet in vacuum. Of the band gaps, only the screened hybrid's and G₀W₀'s have that energy too, so a level just beyond another method's edge (a negative depth) can be inside a free sheet's gap. The screened hybrid's depths can be a few tenths of an eV too large, as its gap is mostly wider than G₀W₀'s and lacks spin–orbit coupling. A substrate or a dielectric would narrow the gap, and make donors and acceptors shallower. A carrier spreads over the cell if its mean weight on the outer half of the atoms is over 60% of that on all. A charge that is only such a carrier isn't counted, and a method that doesn't hold a charge has no value for its levels. A defect that is positive at mid-gap acts as a donor, and one that is negative as an acceptor, while a neutral one may still be a deep trap. There two charges are given where a level lies within 0.1 eV, and a neutral defect's spread carrier counts as given up. The screening length is 2π times the in-plane polarisability. One-electron levels are Kohn–Sham eigenvalues above that method's valence band, aligned by the far atoms with no charge correction. They're among the ten bands on either side of the last filled one, less those that spread over the cell. Without spin or spin–orbit coupling each holds two electrons. HSE06's solid reservoirs have r²SCAN+rVV10's cells, which are scaled to its own minimum unless they hold layers, chains or molecules. In a limit that is rich in one of the host's elements, the monolayer sets the other's, and no further compound is considered. A method in which the monolayer is unstable against its elements has no such limits. Heights count from the bent sheet, and nearest atoms are in Å from the defect's middle, with z along the normal. Moments are Hirshfeld's. A small v is a vacancy.", "notes": ["S_ad(+1) is counted, in r²SCAN+rVV10 and the runs that start from it, with another shape. There: One S lies 0.95 Å beyond the sheet's outer plane of atoms, with 1 S at 2.01 Å and 1 Hf at 2.59 Å. Of the host's atoms, these have drawn apart: Hf–S from 2.54 to 3.62 Å. The sheet bends by 0.2 Å across the cell.", "S_ad(-2) bends or strains the whole cell, so its energy depends on the cell's size.", "In HSE06 the charge -2 is stable over less than 0.15 eV, which is within the method's error."], "host_values": {"lattice_constants_Å": {"HSE06": [3.649], "r²SCAN+rVV10": [3.633], "rev-vdW-DF2": [3.629]}, "bonds_in_HSE06_Å": {"Hf–S": [2.55]}, "band_gap_eV": {"HSE06": 2.18, "screened hybrid": 3.05, "r²SCAN+rVV10": 1.63, "rev-vdW-DF2": 1.22, "r²SCAN+rVV10 with spin–orbit coupling": 1.56, "G₀W₀ from r²SCAN, on HSE06's structure": 3.04}, "valence_band_from_the_vacuum_eV": {"HSE06": -7.06, "screened hybrid": -7.5, "r²SCAN+rVV10": -6.71, "rev-vdW-DF2": -6.52, "r²SCAN+rVV10 with spin–orbit coupling": -6.64}, "static_screening_length_in_r²SCAN+rVV10_Å": 101.8, "carriers_trapped_by_the_perfect_sheet": {"about": "In the same cells and methods, the sheet with no defect was searched for a pair of holes or of electrons that traps itself, from joined atoms and broken bonds, and in HSE06 for a single carrier, from a few distortions. A positive depth means that they are lower trapped than in the band, and a negative one that the state is metastable. No barrier to trapping was calculated, and none of this was checked against a measurement.", "states": [{"carriers": "two holes", "structure_in_HSE06": "Of the host's atoms, these have drawn together: S–S from 3.65 to 2.09 Å. Of the host's atoms, these have drawn apart: Hf–S from 2.55 to 3.66 Å (×2). The sheet bends by 0.2 Å across the cell.", "transition": "(+2/0)", "above_the_valence_band_eV": {"HSE06": -0.27, "screened hybrid": 0.06, "r²SCAN+rVV10": -0.7}}]}, "formation_energy_eV_per_formula_unit": {"HSE06": -5.32, "r²SCAN+rVV10": -5.21, "rev-vdW-DF2": -4.72}}, "formation_energy_when_neutral_eV": {"from α-S": {"HSE06": 0.9, "r²SCAN+rVV10": 0.97, "rev-vdW-DF2": 0.82}, "Hf-rich": {"HSE06": 3.56, "r²SCAN+rVV10": 3.57, "rev-vdW-DF2": 3.17}, "S-rich": {"HSE06": 0.9, "r²SCAN+rVV10": 0.97, "rev-vdW-DF2": 0.82}}, "energy_released_as_the_free_neutral_atom_joins_the_sheet_eV": {"HSE06": 1.93, "r²SCAN+rVV10": 2.1, "rev-vdW-DF2": 2.33}, "charge_with_the_Fermi_level_at_mid_gap": {"HSE06": "0", "screened hybrid": "0", "r²SCAN+rVV10": "0", "rev-vdW-DF2": "0"}, "charges_stable_within_the_gap": {"HSE06": [2, 0, -2], "screened hybrid": [2, 0, -2]}, "charge_transition_levels": [{"transition": "(+2/+1)", "from_the_vacuum_eV": {"HSE06": -6.75, "screened hybrid": -6.86, "r²SCAN+rVV10": -6.82, "rev-vdW-DF2": -6.8, "r²SCAN+rVV10 with spin–orbit coupling": -6.83}, "above_the_valence_band_eV": {"HSE06": 0.31, "screened hybrid": 0.64, "r²SCAN+rVV10": -0.12, "rev-vdW-DF2": -0.28, "r²SCAN+rVV10 with spin–orbit coupling": -0.19}, "below_the_conduction_band_eV": {"HSE06": 1.88, "screened hybrid": 2.42, "r²SCAN+rVV10": 1.74, "rev-vdW-DF2": 1.5, "r²SCAN+rVV10 with spin–orbit coupling": 1.75}, "notes_on_the_results": {"caution": ["At the charge +1, r²SCAN+rVV10 has another shape or spin than HSE06, and rev-vdW-DF2 starts from that. In HSE06 the charge +1 is never the lowest (negative U)."]}}, {"transition": "(+1/0)", "from_the_vacuum_eV": {"HSE06": -6.96, "screened hybrid": -6.97, "r²SCAN+rVV10": -6.9, "rev-vdW-DF2": -6.92, "r²SCAN+rVV10 with spin–orbit coupling": -6.89}, "above_the_valence_band_eV": {"HSE06": 0.09, "screened hybrid": 0.53, "r²SCAN+rVV10": -0.19, "rev-vdW-DF2": -0.4, "r²SCAN+rVV10 with spin–orbit coupling": -0.25}, "below_the_conduction_band_eV": {"HSE06": 2.09, "screened hybrid": 2.53, "r²SCAN+rVV10": 1.82, "rev-vdW-DF2": 1.63, "r²SCAN+rVV10 with spin–orbit coupling": 1.82}, "notes_on_the_results": {"caution": ["At the charge +1, r²SCAN+rVV10 has another shape or spin than HSE06, and rev-vdW-DF2 starts from that. In HSE06 the charge +1 is never the lowest (negative U)."]}}, {"transition": "(0/-1)", "from_the_vacuum_eV": {"HSE06": -4.77, "screened hybrid": -4.76}, "above_the_valence_band_eV": {"HSE06": 2.28, "screened hybrid": 2.74}, "below_the_conduction_band_eV": {"HSE06": -0.1, "screened hybrid": 0.32}, "notes_on_the_results": {"caution": ["In HSE06 the charge -1 is never the lowest (negative U)."]}}, {"transition": "(-1/-2)", "from_the_vacuum_eV": {"HSE06": -5.1, "screened hybrid": -5.19}, "above_the_valence_band_eV": {"HSE06": 1.96, "screened hybrid": 2.31}, "below_the_conduction_band_eV": {"HSE06": 0.23, "screened hybrid": 0.75}, "notes_on_the_results": {"caution": ["In HSE06 the charge -1 is never the lowest (negative U)."]}}, {"transition": "(+2/0)", "from_the_vacuum_eV": {"HSE06": -6.86, "screened hybrid": -6.91, "r²SCAN+rVV10": -6.86, "rev-vdW-DF2": -6.86, "r²SCAN+rVV10 with spin–orbit coupling": -6.86}, "above_the_valence_band_eV": {"HSE06": 0.2, "screened hybrid": 0.58, "r²SCAN+rVV10": -0.15, "rev-vdW-DF2": -0.34, "r²SCAN+rVV10 with spin–orbit coupling": -0.22}, "below_the_conduction_band_eV": {"HSE06": 1.98, "screened hybrid": 2.47, "r²SCAN+rVV10": 1.78, "rev-vdW-DF2": 1.56, "r²SCAN+rVV10 with spin–orbit coupling": 1.78}}, {"transition": "(0/-2)", "from_the_vacuum_eV": {"HSE06": -4.94, "screened hybrid": -4.97, "r²SCAN+rVV10": -4.95, "rev-vdW-DF2": -5.09, "r²SCAN+rVV10 with spin–orbit coupling": -4.94}, "above_the_valence_band_eV": {"HSE06": 2.12, "screened hybrid": 2.52, "r²SCAN+rVV10": 1.76, "rev-vdW-DF2": 1.42, "r²SCAN+rVV10 with spin–orbit coupling": 1.7}, "below_the_conduction_band_eV": {"HSE06": 0.06, "screened hybrid": 0.53, "r²SCAN+rVV10": -0.13, "rev-vdW-DF2": -0.2, "r²SCAN+rVV10 with spin–orbit coupling": -0.14}}], "agreement_of_the_methods": "HSE06, r²SCAN+rVV10 and rev-vdW-DF2 agree on the sign of the formation energy from the elements, and span 0.15 eV, or 15% of the largest. HSE06, screened hybrid, r²SCAN+rVV10 and rev-vdW-DF2 agree on its charge at mid-gap. From the vacuum, the 4 functionals' (+2/+1) levels span 0.11 eV, or 5% of HSE06's gap. From the vacuum, the 4 functionals' (+1/0) levels span 0.07 eV, or 3% of HSE06's gap. From the vacuum, the 2 functionals' (0/-1) levels span 0.01 eV, or 0% of HSE06's gap. From the vacuum, the 2 functionals' (-1/-2) levels span 0.09 eV, or 4% of HSE06's gap. From the vacuum, the 4 functionals' (+2/0) levels span 0.05 eV, or 2% of HSE06's gap. From the vacuum, the 4 functionals' (0/-2) levels span 0.15 eV, or 7% of HSE06's gap.", "states": [{"charge": 2, "method": "HSE06", "net_spin_μB": 0, "structure": "One S lies 1.36 Å beyond the sheet's outer plane of atoms, bridging two atoms, with 2 S at 2.08 Å and 1 Hf at 3.25 Å. The sheet bends by 0.2 Å across the cell.", "Bader_charges_e": ["S +0.16"], "one_electron_levels_in_the_gap_eV": {"HSE06": [], "r²SCAN+rVV10 with spin–orbit coupling": ["1.49 (×2): empty"]}, "charge_correction_eV": 1.96, "nearest_atoms": ["S 0.00 0.00 2.67", "S -1.63 -0.09 1.37", "S 1.63 -0.09 1.37", "Hf 0.00 1.15 -0.37", "S 0.00 3.11 1.22", "S 0.00 -3.19 1.32"], "next_states_found": [{"higher_by_eV": {"HSE06": 0.7}, "net_spin_μB": 2, "structure": "One S lies 2.07 Å beyond the sheet's outer plane of atoms, in line with a site of S along the normal, with 1 S at 1.90 Å."}]}, {"charge": 1, "method": "HSE06", "net_spin_μB": 1, "structure": "One S lies 1.95 Å beyond the sheet's outer plane of atoms, in line with a site of S along the normal, with 1 S at 1.98 Å.", "largest_moments_μB": ["S 0.74", "S 0.14"], "Bader_charges_e": ["S +0.09"], "one_electron_levels_in_the_gap_eV": {"HSE06": ["0.06: down, filled, 94% on S, 6% on Hf", "1.43: down, empty, 91% on S, 9% on Hf"], "r²SCAN+rVV10 with spin–orbit coupling": ["0.54: empty"]}, "charge_correction_eV": 0.5, "nearest_atoms": ["S 0.00 0.00 3.31", "S 0.00 0.20 1.34", "S -1.79 -2.98 1.36", "S 1.79 -2.98 1.36", "Hf 0.00 -2.09 -0.18", "S -3.63 0.17 1.37", "S 3.63 0.17 1.37"], "next_states_found": [{"higher_by_eV": {"HSE06": 0.02}, "net_spin_μB": 1, "structure": "One S lies 0.95 Å beyond the sheet's outer plane of atoms, with 1 S at 2.00 Å and 1 Hf at 2.61 Å. Of the host's atoms, these have drawn apart: Hf–S from 2.55 to 3.65 Å. The sheet bends by 0.2 Å across the cell."}, {"higher_by_eV": {"HSE06": 0.08}, "net_spin_μB": 1, "structure": "One S lies 1.28 Å beyond the sheet's outer plane of atoms, with 1 S at 2.00 Å and 1 Hf at 2.57 Å. The sheet bends by 0.2 Å across the cell."}]}, {"charge": 0, "method": "HSE06", "net_spin_μB": 0, "structure": "One S lies 0.61 Å outwards and 1.05 Å sideways from a site of S, with 1 S at 2.07 Å and 2 Hf at 2.59 and 2.62 Å. From it, that site's other neighbours are 1 Hf at 3.87 Å. One S lies 0.61 Å outwards and 1.04 Å sideways from a site of S, with 1 S at 2.07 Å and 2 Hf at 2.59 and 2.61 Å. The sheet bends by 0.3 Å across the cell.", "Bader_charges_e": ["S -0.56", "S -0.56"], "one_electron_levels_in_the_gap_eV": {"HSE06": [], "r²SCAN+rVV10 with spin–orbit coupling": []}, "nearest_atoms": ["S 1.03 -0.05 2.30", "S -1.03 -0.05 2.30", "Hf 0.00 -1.86 0.72", "Hf 1.99 1.19 0.23", "Hf -1.99 1.19 0.23", "S 3.86 0.10 1.60", "S -3.86 0.10 1.60", "S 0.00 2.07 -1.03", "S -1.71 -0.96 -1.03", "S 1.70 -0.96 -1.03", "S -1.97 -3.17 1.73", "S 1.97 -3.17 1.73", "S 1.89 3.33 1.62", "S -1.90 3.33 1.62", "Hf -3.67 -2.02 0.18", "Hf 3.67 -2.02 0.18"], "next_states_found": [{"higher_by_eV": {"HSE06": 0.17}, "net_spin_μB": 0, "structure": "One S lies 1.36 Å beyond the sheet's outer plane of atoms, with 1 S at 2.03 Å and 1 Hf at 2.49 Å. The sheet bends by 0.2 Å across the cell."}, {"higher_by_eV": {"HSE06": 0.95}, "net_spin_μB": 0, "structure": "One S lies 1.96 Å beyond the sheet's outer plane of atoms, in line with a site of S along the normal, with 1 S at 1.98 Å."}]}, {"charge": -1, "method": "HSE06", "net_spin_μB": 1, "structure": "One S lies 0.64 Å outwards and 1.05 Å sideways from a site of S, with 1 S at 2.07 Å and 2 Hf at 2.57 and 2.63 Å. From it, that site's other neighbours are 1 Hf at 3.83 Å. One S lies 0.64 Å outwards and 1.05 Å sideways from a site of S, with 1 S at 2.07 Å and 2 Hf at 2.57 and 2.63 Å. The sheet bends by 0.3 Å across the cell.", "largest_moments_μB": ["Hf 0.12", "Hf 0.10", "Hf 0.10"], "Bader_charges_e": ["S -0.58", "S -0.58"], "one_electron_levels_in_the_gap_eV": {"HSE06": ["1.94: up, filled, 58% on Hf, 42% on S"]}, "charge_correction_eV": 0.45, "nearest_atoms": ["S 1.03 -0.06 2.31", "S -1.03 -0.06 2.31", "Hf 0.00 -1.82 0.66", "Hf -1.95 1.19 0.25", "Hf 1.95 1.19 0.25", "S -3.86 0.10 1.59", "S 3.86 0.10 1.59", "S 0.00 2.12 -1.05", "S 1.73 -0.94 -1.07", "S -1.73 -0.94 -1.07", "S 1.97 -3.15 1.70", "S -1.97 -3.15 1.70", "S -1.89 3.35 1.63", "S 1.89 3.35 1.63", "Hf 3.65 -2.00 0.15", "Hf -3.65 -2.00 0.16"], "next_states_found": [{"higher_by_eV": {"HSE06": 0.4}, "net_spin_μB": 1, "structure": "One S lies 0.91 Å beyond the sheet's outer plane of atoms, in a hollow, with 1 S at 2.37 Å and 2 Hf at 2.56 Å. The sheet bends by 0.5 Å across the cell."}]}, {"charge": -2, "method": "HSE06", "net_spin_μB": 0, "structure": "One S lies 0.69 Å beyond the sheet's outer plane of atoms, in line with a site of S on the sheet's far side along the normal, with 3 Hf at 2.57 Å. The sheet bends by 0.6 Å across the cell.", "Bader_charges_e": ["S -0.95"], "one_electron_levels_in_the_gap_eV": {"HSE06": ["0.26 (×2): filled, 82% on S, 18% on Hf"], "r²SCAN+rVV10 with spin–orbit coupling": ["0.16 (×2): filled", "0.22 (×2): filled"]}, "charge_correction_eV": 1.88, "nearest_atoms": ["S 0.00 0.00 2.58", "Hf -1.70 -0.98 0.93", "Hf 1.70 -0.98 0.92", "Hf 0.00 1.97 0.92", "S -2.31 1.33 1.91", "S 0.00 -2.66 1.91", "S 2.31 1.33 1.90", "S 0.00 0.00 -0.70"]}], "lowest_neutral_shapes_of_the_search": [{"method": "r²SCAN+rVV10, roughly, in the small cell", "above_the_lowest_eV": 0.0, "net_spin_μB": 0, "structure": "One S lies 0.57 Å outwards and 1.05 Å sideways from a site of S, with 1 S at 2.07 Å and 2 Hf at 2.58 and 2.62 Å. From it, that site's other neighbours are 1 Hf at 3.85 Å. One S lies 0.58 Å outwards and 1.05 Å sideways from a site of S, with 1 S at 2.07 Å and 2 Hf at 2.58 and 2.61 Å."}, {"method": "r²SCAN+rVV10, roughly, in the small cell", "above_the_lowest_eV": 0.11, "net_spin_μB": 0, "structure": "One S lies 1.35 Å beyond the sheet's outer plane of atoms, with 1 S at 2.03 Å and 1 Hf at 2.51 Å."}, {"method": "r²SCAN+rVV10, roughly, in the small cell", "above_the_lowest_eV": 0.7, "net_spin_μB": 0, "structure": "One S lies 1.96 Å beyond the sheet's outer plane of atoms, in line with a site of S along the normal, with 1 S at 1.98 Å."}], "run_times": ["r²SCAN+rVV10 single point in our DFT code (36 atoms): 14 s on 4 vCPUs (AMD EPYC).", "r²SCAN+rVV10 rough relaxations of the search, up to eight in turn, in our DFT code, 18 runs (37 atoms): 41 to 1,775 s each on 4 vCPUs (AMD EPYC, Intel Xeon).", "relaxations with a learned potential, and not DFT (37 atoms): 7 s on one shared H100.", "relaxations with the learned potential PET-MAD, and not DFT (37 atoms): 55 s on 16 vCPUs (Intel Xeon).", "r²SCAN+rVV10 single point in our DFT code, 6 runs (108 to 109 atoms): 38 to 115 s each on 16 vCPUs (AMD EPYC, Intel Xeon).", "r²SCAN+rVV10 relaxation in our DFT code, 12 runs (109 atoms): 81 to 308 s each on 16 vCPUs (AMD EPYC, Intel Xeon).", "HSE06 single point in our DFT code (108 atoms): 17 s on one H200.", "HSE06 relaxation in our DFT code, 8 runs (109 atoms): 13 to 43 s each on one H200.", "HSE06 relaxation in our DFT code, 4 runs (109 atoms): 12 to 26 s each on one H100.", "HSE06 relaxation in our DFT code, 2 runs (109 atoms): 320 to 867 s each on 16 vCPUs (AMD EPYC, AMD EPYC 9755).", "HSE06 search for a lower electronic state in our DFT code, 3 runs (109 atoms): 42 to 61 s each on one H200.", "r²SCAN+rVV10 search for a lower electronic state in our DFT code, 5 runs (109 atoms): 175 to 725 s each on 16 vCPUs (AMD EPYC, Intel Xeon).", "screened hybrid single point in our DFT code (108 atoms): 38 s on one H200.", "screened hybrid single point with a search for a lower electronic state in our DFT code, 2 runs (109 atoms): 43 to 143 s each on one H200.", "rev-vdW-DF2 single point in our DFT code (108 atoms): 30 s on 16 vCPUs (AMD EPYC).", "rev-vdW-DF2 relaxation with a search for a lower electronic state in our DFT code, 5 runs (109 atoms): 61 to 207 s each on 16 vCPUs (AMD EPYC).", "r²SCAN+rVV10 spin–orbit single point in our DFT code (108 atoms): 22 s on one H100.", "r²SCAN+rVV10 spin–orbit single point with a search for a lower electronic state in our DFT code, 3 runs (109 atoms): 22 to 31 s each on one H200.", "HSE06 search for a lower electronic state in our DFT code, 2 runs (109 atoms): 2,690 to 4,468 s each on 16 vCPUs (Intel Xeon).", "screened hybrid single point with a search for a lower electronic state in our DFT code, 2 runs (109 atoms): 44 to 121 s each on one H100.", "HSE06 search for a lower electronic state in our DFT code (109 atoms): 37 s on one H100.", "screened hybrid single point with a search for a lower electronic state in our DFT code (109 atoms): 1,566 s on 32 vCPUs (Intel Xeon).", "r²SCAN+rVV10 spin–orbit single point with a search for a lower electronic state in our DFT code (109 atoms): 254 s on 32 vCPUs (AMD EPYC)."]}